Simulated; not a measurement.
{"material": "BiScO₃/LaAl₀.₅In₀.₅O₃ on PrScO₃(001)", "family": "junctions of perovskite oxides", "design": {"substrate": "PrScO3", "face": "001", "first": "BiScO3", "second": "LaAl0.5In0.5O3"}, "junction": "BiScO₃/LaAl₀.₅In₀.₅O₃ on PrScO₃(001)", "structure": "perovskite", "substrate": "PrScO₃", "face": "(001)", "method": {"program": "dft", "version": "0.2.0 for most permittivities and relaxations of superlattices", "settings": "PAW at 520 eV. Each layer is relaxed in r²SCAN as a strained bulk crystal. Its band edges are those of a dielectric-dependent hybrid, which is PBE0 with its share of exact exchange set once to the inverse of the layer's electronic permittivity in r²SCAN. r²SCAN adds the shifts from a finer k-mesh and from spin–orbit coupling. The potentials at the atoms of an r²SCAN superlattice line up the two layers, whose middles are held while the interfaces relax, and the barriers are the mean of its two interfaces'."}, "check_against_measurements": {"summary": "The barrier for holes was compared with five measured junctions (Schafranek et al., 2011; Treske et al., 2015; Baniecki et al., 2017; Kim et al., 2019; Hoffmann et al., 2026), which are too few for a verdict. Two of the five are photoemission values that their authors think 0.3 and 0.4 eV too small, and two more junctions were left out since laboratories disagree. Its mean error was 0.58 eV in a value, more than the measured values' mean size of 0.34 eV, and 0.43 eV in a change between two junctions, which beats predicting no change (0.73 eV) only through one of the five. Two barriers calculated as 1.1 eV were measured as 0.16 and 0.30 eV, and one calculated as −0.54 eV as 0.15 eV. HSE06, which hadn't been chosen beforehand, did better on the same five, with 0.37 eV in a value and 0.16 eV in a change. The barrier for electrons did worse than predicting no change, with a mean error of 1.2 eV on six junctions, whose values were derived from valence offsets and gaps, or from tunnelling fits that their authors call underestimates (Kim et al., 2017 and 2019; Cho et al., 2021). Alloys and the gaps are unchecked.", "properties": {"barrier for holes": {"bar": "missed, with too few cases, an error in a change of 0.43 eV, against a bar of 0.35 and 0.73 for predicting no change, and an error in a value of 0.58 eV, against a bar of 0.17", "least_change_taken_as_resolved": "0.75 eV"}}, "failed": {"barrier for electrons": "an error in a change of 0.83 eV, against a bar of 0.13 and 0.27 for predicting no change"}}, "warnings": "An alloy is one small ordered cell, the interfaces are undoped, and the atoms don't vibrate. Whether a layer could be grown, or would relax its strain, separate or take another structure, is untested. Each bulk layer keeps a centre of inversion, so a ferroelectric is calculated unpolarised. The superlattice's free planes can polarise. In five junctions with a titanate, barring their moves in the plane changed the r²SCAN line-up by up to 0.05 eV. Relaxed in the DFT code's r²SCAN, eleven alloys' lattice constants lay from 0.1% below to 0.8% above the interpolated ones, so an alloy's strains can be out by that much. Two B cations in equal amounts are in rock-salt order, whose gap may be far from a random alloy's. The layers share an AO plane at one interface and a BO₂ plane at the other, and the barriers are the mean of the two. Those planes leave no charge even where the cations' valences differ, so any electron gas is left out.", "definitions": "The barrier for electrons is the second layer's conduction edge less the first's, and that for holes is the first's valence edge less the second's. Of the four methods, the last is the result, and the only one that the check against measurements speaks of. The substrate only sets the lattice in the plane. Strain is positive under tension, against a lattice that in an alloy is interpolated linearly between calculated ones.", "barriers_from_the_first_layer_into_the_second_eV": {"r²SCAN": {"electrons": 0.799, "holes": 0.529}, "HSE06": {"electrons": 0.805, "holes": 0.832}, "dielectric-dependent hybrid": {"electrons": 0.974, "holes": 1.087}, "that hybrid with spin–orbit coupling": {"electrons": 1.502, "holes": 1.052}}, "calculated_alignment": "straddling (type I)", "layers": [{"material": "BiScO₃", "is_an_ordered_model_of_an_alloy": false, "strains_along_the_cell_vectors_in_the_plane_percent": [0.19, 0.19], "principal_strains_in_the_plane_percent": [0.19, 0.19], "strain_along_the_growth_percent": -0.35, "mean_bonds_A": {"Sc–O": 2.122}, "mean_B_O_B_angles_degrees": {"in the plane": 143.7, "across the plane": 142.5}, "electronic_permittivity_r2scan": 6.05, "share_of_exact_exchange": 0.165, "orbitals_of_the_edges_r2scan": {"valence": {"O 2p": 0.79, "Sc 4s": 0.006, "Sc 3d": 0.02, "Bi 6s": 0.156, "Bi 6p": 0.023}, "conduction": {"O 2s": 0.135, "O 2p": 0.119, "Sc 3s": 0.005, "Sc 4s": 0.014, "Sc 3d": 0.201, "Bi 6p": 0.525}}, "gap_eV": {"r²SCAN": 3.238, "HSE06": 3.87, "dielectric-dependent hybrid": 3.973, "that hybrid with spin–orbit coupling": 3.48}, "structure_before_relaxing_A": {"symbols": ["O", "O", "O", "O", "O", "O", "O", "O", "O", "O", "O", "O", "Sc", "Sc", "Sc", "Sc", "Bi", "Bi", "Bi", "Bi"], "cell": [[5.708, 0.0, 0.0], [0.0, 5.708, 0.0], [0.0, 0.0, 8.04768]], "positions": [[1.2843, 1.5697, -0.201186], [4.1383, 1.2843, 0.201186], [1.5697, 4.4237, -0.201186], [4.4237, 4.1383, 0.201186], [0.285408, 0.0, 2.01192], [2.568592, 2.854, 2.01192], [1.2843, 1.5697, 4.225027], [4.1383, 1.2843, 3.822654], [1.5697, 4.4237, 4.225027], [4.4237, 4.1383, 3.822654], [-0.285408, 0.0, 6.03576], [3.139408, 2.854, 6.03576], [0.0, 0.0, 0.0], [2.854, 2.854, 0.0], [0.0, 0.0, 4.02384], [2.854, 2.854, 4.02384], [2.854, 0.0, 2.01192], [0.0, 2.854, 2.01192], [2.854, 0.0, 6.03576], [0.0, 2.854, 6.03576]]}, "structure_after_relaxing_A": {"symbols": ["O", "O", "O", "O", "O", "O", "O", "O", "O", "O", "O", "O", "Sc", "Sc", "Sc", "Sc", "Bi", "Bi", "Bi", "Bi"], "cell": [[5.708, 0.0, 0.0], [0.0, 5.708, 0.0], [0.0, 0.0, 8.028933]], "positions": [[1.071079, 1.75994, 7.580798], [3.925079, 1.09406, 0.448135], [1.782921, 4.61394, 7.580798], [4.636921, 3.94806, 0.448135], [0.657654, 0.17876, 2.007233], [2.196346, 3.03276, 2.007233], [1.071079, 1.75994, 4.462602], [3.925079, 1.09406, 3.566332], [1.782921, 4.61394, 4.462602], [4.636921, 3.94806, 3.566332], [5.050346, -0.17876, 6.0217], [3.511654, 2.67524, 6.0217], [0.0, 0.0, -0.0], [2.854, 2.854, -0.0], [0.0, 0.0, 4.014467], [2.854, 2.854, 4.014467], [2.896791, -0.200285, 2.007233], [-0.042791, 2.653715, 2.007233], [2.811209, 0.200285, 6.0217], [0.042791, 3.054285, 6.0217]]}}, {"material": "LaAl₀.₅In₀.₅O₃", "is_an_ordered_model_of_an_alloy": true, "strains_along_the_cell_vectors_in_the_plane_percent": [1.91, 1.91], "principal_strains_in_the_plane_percent": [1.91, 1.91], "strain_along_the_growth_percent": -1.26, "mean_bonds_A": {"In–O": 2.168, "Al–O": 1.941}, "mean_B_O_B_angles_degrees": {"in the plane": 154.1, "across the plane": 150.5}, "electronic_permittivity_r2scan": 4.39, "share_of_exact_exchange": 0.228, "orbitals_of_the_edges_r2scan": {"valence": {"O 2p": 0.95, "In 4d": 0.011, "La 5p": 0.026, "La 5d": 0.008}, "conduction": {"O 2s": 0.246, "O 2p": 0.143, "In 5s": 0.266, "Al 3s": 0.071, "La 5s": 0.02, "La 6s": 0.18, "La 5d": 0.016, "La 4f": 0.058}}, "gap_eV": {"r²SCAN": 4.566, "HSE06": 5.507, "dielectric-dependent hybrid": 6.034, "that hybrid with spin–orbit coupling": 6.033}, "structure_before_relaxing_A": {"symbols": ["O", "O", "O", "O", "O", "O", "O", "O", "O", "O", "O", "O", "In", "Al", "Al", "In", "La", "La", "La", "La"], "cell": [[5.708, 0.0, 0.0], [0.0, 5.708, 0.0], [0.0, 0.0, 7.831573]], "positions": [[1.2843, 1.5697, -0.19579], [4.1383, 1.2843, 0.19579], [1.5697, 4.4237, -0.19579], [4.4237, 4.1383, 0.19579], [0.2854, 0.0, 1.957893], [2.5686, 2.854, 1.957893], [1.2843, 1.5697, 4.111576], [4.1383, 1.2843, 3.719997], [1.5697, 4.4237, 4.111576], [4.4237, 4.1383, 3.719997], [-0.2854, 0.0, 5.873679], [3.1394, 2.854, 5.873679], [0.0, 0.0, 0.0], [2.854, 2.854, 0.0], [0.0, 0.0, 3.915786], [2.854, 2.854, 3.915786], [2.854, 0.0, 1.957893], [0.0, 2.854, 1.957893], [2.854, 0.0, 5.873679], [0.0, 2.854, 5.873679]]}, "structure_after_relaxing_A": {"symbols": ["O", "O", "O", "O", "O", "O", "O", "O", "O", "O", "O", "O", "In", "Al", "Al", "In", "La", "La", "La", "La"], "cell": [[5.708, 0.0, 0.0], [0.0, 5.708, 0.0], [-0.02188, 0.0, 7.821266]], "positions": [[1.291481, 1.708934, 7.47473], [3.986289, 1.291996, 0.370951], [1.699831, 4.416004, 7.450315], [4.394639, 3.999066, 0.346535], [0.48981, 0.134932, 2.074441], [2.35325, 2.988932, 1.836192], [1.121349, 1.562004, 4.281584], [4.156421, 1.145066, 3.564098], [1.529699, 4.562934, 4.257168], [4.564771, 4.145996, 3.539682], [5.196309, -0.134932, 5.746825], [3.33287, 2.719068, 5.985074], [-0.0, -0.0, -0.0], [2.854, 2.854, -0.0], [-0.01094, -0.0, 3.910633], [2.84306, 2.854, 3.910633], [2.892473, -0.204263, 1.950588], [-0.049413, 2.649737, 1.960045], [2.793647, 0.204263, 5.870678], [0.027533, 3.058263, 5.861221]]}}], "superlattice": {"thicknesses_A": {"BiScO₃": 22.1, "LaAl₀.₅In₀.₅O₃": 25.4}, "atoms_held": [1, 3, 6, 8, 11, 14, 17, 20, 23, 26, 29, 31, 34, 36, 39, 42, 45, 48, 51, 53, 56, 59, 63, 66, 70, 73, 76, 79, 82, 85, 89, 92, 95, 98, 102, 105, 108, 111, 115, 118], "structure_before_relaxing_A": {"symbols": ["O", "O", "O", "O", "O", "O", "O", "O", "O", "O", "O", "O", "O", "O", "O", "O", "O", "O", "O", "O", "O", "O", "O", "O", "O", "O", "O", "O", "O", "O", "O", "O", "O", "Sc", "Sc", "Sc", "Sc", "Sc", "Sc", "Sc", "Sc", "Sc", "Sc", "Sc", "Bi", "Bi", "Bi", "Bi", "Bi", "Bi", "Bi", "Bi", "Bi", "Bi", "Bi", "O", "O", "O", "O", "O", "O", "O", "O", "O", "O", "O", "O", "O", "O", "O", "O", "O", "O", "O", "O", "O", "O", "O", "O", "O", "O", "O", "O", "O", "O", "O", "O", "O", "O", "O", "O", "O", "O", "O", "In", "In", "In", "Al", "Al", "Al", "Al", "Al", "Al", "Al", "In", "In", "In", "La", "La", "La", "La", "La", "La", "La", "La", "La", "La", "La", "La", "La"], "cell": [[5.708, 0.0, 0.0], [0.0, 5.708, 0.0], [-0.07111, 0.0, 47.49868]], "positions": [[0.999969, 1.75994, 47.050545], [1.071079, 1.75994, 7.580798], [1.071079, 1.75994, 15.609731], [3.925079, 1.09406, 8.477068], [3.925079, 1.09406, 16.506001], [1.711811, 4.61394, 47.050545], [1.782921, 4.61394, 7.580798], [1.782921, 4.61394, 15.609731], [4.636921, 3.94806, 8.477068], [4.636921, 3.94806, 16.506001], [0.657654, 0.17876, 2.007233], [0.657654, 0.17876, 10.036166], [0.657654, 0.17876, 18.065099], [2.196346, 3.03276, 2.007233], [2.196346, 3.03276, 10.036166], [2.196346, 3.03276, 18.065099], [1.071079, 1.75994, 4.462602], [1.071079, 1.75994, 12.491535], [1.071079, 1.75994, 20.520468], [3.925079, 1.09406, 3.566332], [3.925079, 1.09406, 11.595265], [3.925079, 1.09406, 19.624198], [1.782921, 4.61394, 4.462602], [1.782921, 4.61394, 12.491535], [1.782921, 4.61394, 20.520468], [4.636921, 3.94806, 3.566332], [4.636921, 3.94806, 11.595265], [4.636921, 3.94806, 19.624198], [5.050346, 5.52924, 6.0217], [5.050346, 5.52924, 14.050633], [3.511654, 2.67524, 6.0217], [3.511654, 2.67524, 14.050633], [3.511654, 2.67524, 22.079566], [0.0, 0.0, -0.0], [0.0, 0.0, 8.028933], [0.0, 0.0, 16.057866], [2.854, 2.854, 8.028933], [2.854, 2.854, 16.057866], [0.0, 0.0, 4.014467], [0.0, 0.0, 12.0434], [0.0, 0.0, 20.072333], [2.854, 2.854, 4.014467], [2.854, 2.854, 12.0434], [2.854, 2.854, 20.072333], [2.896791, 5.507715, 2.007233], [2.896791, 5.507715, 10.036166], [2.896791, 5.507715, 18.065099], [5.665209, 2.653715, 2.007233], [5.665209, 2.653715, 10.036166], [5.665209, 2.653715, 18.065099], [2.811209, 0.200285, 6.0217], [2.811209, 0.200285, 14.050633], [0.042791, 3.054285, 6.0217], [0.042791, 3.054285, 14.050633], [0.042791, 3.054285, 22.079566], [1.307891, 1.708934, 23.688346], [1.286011, 1.708934, 31.509612], [1.264131, 1.708934, 39.330878], [3.980819, 1.291996, 24.405833], [3.958939, 1.291996, 32.227099], [3.937059, 1.291996, 40.048365], [3.986289, 1.291996, 0.370951], [1.716241, 4.416004, 23.663931], [1.694361, 4.416004, 31.485197], [1.672481, 4.416004, 39.306463], [4.389169, 3.999066, 24.381417], [4.367289, 3.999066, 32.202683], [4.345409, 3.999066, 40.023949], [4.394639, 3.999066, 0.346535], [0.48434, 0.134932, 26.109323], [0.46246, 0.134932, 33.930589], [0.44058, 0.134932, 41.751855], [2.34778, 2.988932, 25.871074], [2.3259, 2.988932, 33.69234], [2.30402, 2.988932, 41.513606], [1.115879, 1.562004, 28.316466], [1.093999, 1.562004, 36.137732], [1.072119, 1.562004, 43.958998], [4.150951, 1.145066, 27.59898], [4.129071, 1.145066, 35.420246], [4.107191, 1.145066, 43.241512], [1.524229, 4.562934, 28.29205], [1.502349, 4.562934, 36.113316], [1.480469, 4.562934, 43.934582], [4.559301, 4.145996, 27.574564], [4.537421, 4.145996, 35.39583], [4.515541, 4.145996, 43.217096], [5.212719, 5.573068, 21.960441], [5.190839, 5.573068, 29.781707], [5.168959, 5.573068, 37.602973], [5.147079, 5.573068, 45.424239], [3.3274, 2.719068, 30.019956], [3.30552, 2.719068, 37.841222], [3.28364, 2.719068, 45.662488], [-0.00547, 0.0, 24.034882], [-0.02735, 0.0, 31.856148], [-0.04923, 0.0, 39.677414], [2.84853, 2.854, 24.034882], [2.82665, 2.854, 31.856148], [2.80477, 2.854, 39.677414], [2.854, 2.854, 0.0], [-0.01641, 0.0, 27.945515], [-0.03829, 0.0, 35.766781], [-0.06017, 0.0, 43.588047], [2.83759, 2.854, 27.945515], [2.81571, 2.854, 35.766781], [2.79383, 2.854, 43.588047], [2.887003, 5.503737, 25.98547], [2.865123, 5.503737, 33.806736], [2.843243, 5.503737, 41.628002], [5.653117, 2.649737, 25.994927], [5.631237, 2.649737, 33.816193], [5.609357, 2.649737, 41.637459], [2.810057, 0.204263, 22.084294], [2.788177, 0.204263, 29.90556], [2.766297, 0.204263, 37.726826], [2.744417, 0.204263, 45.548092], [0.022063, 3.058263, 29.896103], [0.000183, 3.058263, 37.717369], [-0.021697, 3.058263, 45.538635]]}, "structure_after_relaxing_A": {"symbols": ["O", "O", "O", "O", "O", "O", "O", "O", "O", "O", "O", "O", "O", "O", "O", "O", "O", "O", "O", "O", "O", "O", "O", "O", "O", "O", "O", "O", "O", "O", "O", "O", "O", "Sc", "Sc", "Sc", "Sc", "Sc", "Sc", "Sc", "Sc", "Sc", "Sc", "Sc", "Bi", "Bi", "Bi", "Bi", "Bi", "Bi", "Bi", "Bi", "Bi", "Bi", "Bi", "O", "O", "O", "O", "O", "O", "O", "O", "O", "O", "O", "O", "O", "O", "O", "O", "O", "O", "O", "O", "O", "O", "O", "O", "O", "O", "O", "O", "O", "O", "O", "O", "O", "O", "O", "O", "O", "O", "O", "In", "In", "In", "Al", "Al", "Al", "Al", "Al", "Al", "Al", "In", "In", "In", "La", "La", "La", "La", "La", "La", "La", "La", "La", "La", "La", "La", "La"], "cell": [[5.708, 0.0, 0.0], [0.0, 5.708, 0.0], [-0.07111, 0.0, 47.49868]], "positions": [[1.210419, 1.671285, 47.149662], [1.071079, 1.75994, 7.580798], [1.07383, 1.764517, 15.614468], [3.925079, 1.09406, 8.477068], [3.930359, 1.089095, 16.511478], [1.614486, 4.419534, 47.159134], [1.782921, 4.61394, 7.580798], [1.792872, 4.614506, 15.608819], [4.636921, 3.94806, 8.477068], [4.661721, 3.936596, 16.496429], [0.620129, 0.156742, 2.017083], [0.657654, 0.17876, 10.036166], [0.669957, 0.18294, 18.051011], [2.285431, 2.996692, 1.906492], [2.196346, 3.03276, 10.036166], [2.200178, 3.035677, 18.058598], [1.068109, 1.76842, 4.425021], [1.071079, 1.75994, 12.491535], [1.160051, 1.682864, 20.559028], [3.944067, 1.096123, 3.525935], [3.925079, 1.09406, 11.595265], [3.889336, 1.056377, 19.692585], [1.798863, 4.613897, 4.41467], [1.782921, 4.61394, 12.491535], [1.658252, 4.498603, 20.546759], [4.637313, 3.941031, 3.533139], [4.636921, 3.94806, 11.595265], [4.603866, 3.953151, 19.59726], [5.046594, 5.524822, 6.012916], [5.050346, 5.52924, 14.050633], [3.512148, 2.663721, 5.998651], [3.511654, 2.67524, 14.050633], [3.341137, 2.709877, 22.155189], [0.029636, 0.009947, 0.033977], [0.0, 0.0, 8.028933], [0.01002, 0.002444, 16.055442], [2.854, 2.854, 8.028933], [2.860093, 2.853722, 16.061044], [-0.004151, 0.002299, 3.997571], [0.0, 0.0, 12.0434], [0.002943, -0.013253, 20.059939], [2.852478, 2.844252, 3.955651], [2.854, 2.854, 12.0434], [2.885192, 2.864852, 20.111858], [2.887907, 5.505602, 1.947079], [2.896791, 5.507715, 10.036166], [2.906185, 5.510856, 18.067342], [5.631601, 2.679365, 1.951875], [5.665209, 2.653715, 10.036166], [5.690168, 2.671512, 18.055498], [2.812248, 0.192384, 6.001682], [2.811209, 0.200285, 14.050633], [0.03856, 3.042596, 6.002784], [0.042791, 3.054285, 14.050633], [0.237781, 3.061671, 22.085388], [1.270543, 1.714388, 23.651579], [1.286011, 1.708934, 31.509612], [1.259511, 1.713805, 39.345223], [3.938493, 1.295948, 24.432292], [3.958939, 1.291996, 32.227099], [3.93114, 1.290753, 40.06731], [3.939605, 1.209643, 0.394145], [1.667393, 4.380857, 23.641321], [1.694361, 4.416004, 31.485197], [1.675578, 4.421052, 39.319188], [4.313149, 4.033854, 24.46393], [4.367289, 3.999066, 32.202683], [4.346679, 3.996912, 40.042718], [4.464227, 3.963425, 0.394226], [0.468525, 0.136447, 26.103851], [0.46246, 0.134932, 33.930589], [0.42915, 0.135446, 41.777988], [2.304804, 2.972554, 25.871537], [2.3259, 2.988932, 33.69234], [2.304448, 2.993439, 41.54019], [1.106658, 1.555383, 28.320162], [1.093999, 1.562004, 36.137732], [1.069027, 1.566131, 43.983035], [4.141365, 1.140821, 27.611534], [4.129071, 1.145066, 35.420246], [4.100475, 1.145587, 43.292003], [1.516348, 4.563308, 28.290225], [1.502349, 4.562934, 36.113316], [1.475149, 4.567018, 43.969258], [4.5494, 4.141209, 27.587468], [4.537421, 4.145996, 35.39583], [4.51146, 4.149026, 43.269804], [5.142944, 5.566269, 22.017327], [5.186123, 5.570472, 29.786257], [5.168959, 5.573068, 37.602973], [5.178091, 5.594716, 45.510157], [3.321379, 2.718117, 30.019371], [3.30552, 2.719068, 37.841222], [3.273296, 2.728521, 45.722288], [-0.051808, -0.018725, 24.046617], [-0.02735, 0.0, 31.856148], [-0.051717, 0.000762, 39.690702], [2.877237, 2.861193, 24.02498], [2.82665, 2.854, 31.856148], [2.803733, 2.855877, 39.691563], [2.795242, 2.842996, 0.056014], [-0.026002, -0.000608, 27.95015], [-0.03829, 0.0, 35.766781], [-0.064191, 0.004299, 43.635772], [2.822773, 2.847349, 27.942812], [2.81571, 2.854, 35.766781], [2.787609, 2.858634, 43.628513], [2.871896, 5.497738, 26.01848], [2.865123, 5.503737, 33.806736], [2.836778, 5.50791, 41.654681], [5.634075, 2.653266, 25.989537], [5.631237, 2.649737, 33.816193], [5.60688, 2.651115, 41.665536], [2.818983, 0.23578, 22.110355], [2.784794, 0.202939, 29.909422], [2.766297, 0.204263, 37.726826], [2.746771, 0.207031, 45.589025], [0.013179, 3.056143, 29.895031], [0.000183, 3.058263, 37.717369], [-0.03022, 3.060583, 45.573628]]}}, "run_times": ["r²SCAN relaxation of a strained layer in the DFT code, 4 runs (20 atoms): 33 to 65 s each on 16 vCPUs (AMD EPYC, Intel Xeon).", "r²SCAN bands and permittivity of a strained layer in the DFT code, 2 runs (20 atoms): 64 to 154 s each on 16 vCPUs (AMD EPYC, Intel Xeon).", "r²SCAN, HSE06, dielectric-dependent hybrid and spin–orbit levels of a strained layer in the DFT code, 2 runs (20 atoms): 122 to 222 s each on 16 vCPUs (AMD EPYC, Intel Xeon).", "r²SCAN relaxation of the superlattice (120 atoms): 425 s on 16 vCPUs (Intel Xeon)."]}